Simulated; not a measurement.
{"series": "on hydroxylated β-Ga₂O₃(010), with 5.8 terminal OH and 5.8 bridging OH per nm²: first GaL₃ binds at O–H and loses L as HL; and in this step O₃ enters a C–H bond of the grafted group's L", "what_changes": "the ligand L", "about": "These values are gathered from the members' own records, and the series may have further members that aren't given here. A pair of members is compared in the methods that have both. The methods disagree on it if two put it in opposite orders, each by more than any stated margin, and it's otherwise too close to tell if one is within that margin. Signs are counted likewise. A percentage is null where the mean size is within the margin. Agreement between methods doesn't show that they're right.", "quantities": [{"quantity": "the barrier from the lowest earlier minimum on the surface to the saddle, in eV", "methods_and_checks": ["Plane-wave PAW DFT on slabs in the DFT code, with no zero-point terms. A learned potential proposed the structures, r²SCAN+rVV10 converged them, and any other method is a single point on those. This sort of step hasn't been checked against measurements. Where 17 of our saddles' energies from the gas were set against experiments, mostly for small molecules on silicon and metals, r²SCAN+rVV10 was off by 0.38 eV on average (70% of their mean size), and too low in 16. On the same structures the error was 0.30 eV (55%) in rev-vdW-DF2, 0.28 eV (51%) in RPBE. RPBE has no dispersion term, so can put a state that dispersion binds, as it does a large adsorbed molecule, far too high. The methods' agreement is therefore also counted without it."], "members": [{"member": "Et", "note": "Its own record lists a doubt. The program warned of one of its states in RPBE.", "r²SCAN+rVV10": 1.36, "HSE06-D3(BJ)": 1.44, "rev-vdW-DF2": 0.81, "RPBE": 0.8, "ωB97M-V": 1.8}, {"member": "Me", "note": "Its own record lists a doubt.", "r²SCAN+rVV10": 1.01, "HSE06-D3(BJ)": 0.82, "rev-vdW-DF2": 0.74, "RPBE": 0.56, "ωB97M-V": 1.07}], "agreement": {"margin": 0.03, "all methods but RPBE": {"on_each_member's_sign": {"agree": 2, "disagree": 0}, "on_each_pair's_order": {"agree": 1, "disagree": 0}}, "all methods": {"on_each_member's_sign": {"agree": 2, "disagree": 0}, "on_each_pair's_order": {"agree": 1, "disagree": 0}}, "HSE06-D3(BJ) against r²SCAN+rVV10": {"on_each_member's_sign": {"agree": 2, "disagree": 0}, "on_each_pair's_order": {"agree": 1, "disagree": 0}, "mean_difference": -0.055, "mean_absolute_difference_as_percent_of_the_mean_size": 11.4, "mean_absolute_difference_in_changes_between_members_as_percent_of_their_mean_size": 77.1}, "rev-vdW-DF2 against r²SCAN+rVV10": {"on_each_member's_sign": {"agree": 2, "disagree": 0}, "on_each_pair's_order": {"agree": 1, "disagree": 0}, "mean_difference": -0.41, "mean_absolute_difference_as_percent_of_the_mean_size": 34.6, "mean_absolute_difference_in_changes_between_members_as_percent_of_their_mean_size": 80.0}, "ωB97M-V against r²SCAN+rVV10": {"on_each_member's_sign": {"agree": 2, "disagree": 0}, "on_each_pair's_order": {"agree": 1, "disagree": 0}, "mean_difference": 0.25, "mean_absolute_difference_as_percent_of_the_mean_size": 21.1, "mean_absolute_difference_in_changes_between_members_as_percent_of_their_mean_size": 108.6}, "RPBE against r²SCAN+rVV10": {"on_each_member's_sign": {"agree": 2, "disagree": 0}, "on_each_pair's_order": {"agree": 1, "disagree": 0}, "mean_difference": -0.505, "mean_absolute_difference_as_percent_of_the_mean_size": 42.6, "mean_absolute_difference_in_changes_between_members_as_percent_of_their_mean_size": 31.4}}}, {"quantity": "the largest rise on the whole way from the reactants to the products, any desorption included, in eV", "methods_and_checks": ["Plane-wave PAW DFT on slabs in the DFT code, with no zero-point terms. A learned potential proposed the structures, r²SCAN+rVV10 converged them, and any other method is a single point on those. This sort of step hasn't been checked against measurements. Where 17 of our saddles' energies from the gas were set against experiments, mostly for small molecules on silicon and metals, r²SCAN+rVV10 was off by 0.38 eV on average (70% of their mean size), and too low in 16. On the same structures the error was 0.30 eV (55%) in rev-vdW-DF2, 0.28 eV (51%) in RPBE. RPBE has no dispersion term, so can put a state that dispersion binds, as it does a large adsorbed molecule, far too high. The methods' agreement is therefore also counted without it."], "members": [{"member": "Et", "note": "Its own record lists a doubt. The program warned of one of its states in RPBE.", "r²SCAN+rVV10": 1.36, "HSE06-D3(BJ)": 1.44, "rev-vdW-DF2": 0.81, "RPBE": 0.8, "ωB97M-V": 1.8}, {"member": "Me", "note": "Its own record lists a doubt.", "r²SCAN+rVV10": 1.01, "HSE06-D3(BJ)": 0.82, "rev-vdW-DF2": 0.74, "RPBE": 0.89, "ωB97M-V": 1.07}], "agreement": {"margin": 0.03, "all methods but RPBE": {"on_each_member's_sign": {"agree": 2, "disagree": 0}, "on_each_pair's_order": {"agree": 1, "disagree": 0}}, "all methods": {"on_each_member's_sign": {"agree": 2, "disagree": 0}, "on_each_pair's_order": {"agree": 0, "disagree": 1}}, "HSE06-D3(BJ) against r²SCAN+rVV10": {"on_each_member's_sign": {"agree": 2, "disagree": 0}, "on_each_pair's_order": {"agree": 1, "disagree": 0}, "mean_difference": -0.055, "mean_absolute_difference_as_percent_of_the_mean_size": 11.4, "mean_absolute_difference_in_changes_between_members_as_percent_of_their_mean_size": 77.1}, "rev-vdW-DF2 against r²SCAN+rVV10": {"on_each_member's_sign": {"agree": 2, "disagree": 0}, "on_each_pair's_order": {"agree": 1, "disagree": 0}, "mean_difference": -0.41, "mean_absolute_difference_as_percent_of_the_mean_size": 34.6, "mean_absolute_difference_in_changes_between_members_as_percent_of_their_mean_size": 80.0}, "ωB97M-V against r²SCAN+rVV10": {"on_each_member's_sign": {"agree": 2, "disagree": 0}, "on_each_pair's_order": {"agree": 1, "disagree": 0}, "mean_difference": 0.25, "mean_absolute_difference_as_percent_of_the_mean_size": 21.1, "mean_absolute_difference_in_changes_between_members_as_percent_of_their_mean_size": 108.6}, "RPBE against r²SCAN+rVV10": {"on_each_member's_sign": {"agree": 2, "disagree": 0}, "on_each_pair's_order": {"agree": 0, "disagree": 1}, "mean_difference": -0.34, "mean_absolute_difference_as_percent_of_the_mean_size": 28.7, "mean_absolute_difference_in_changes_between_members_as_percent_of_their_mean_size": 125.7}}}, {"quantity": "the saddle's energy from the gas, in eV", "methods_and_checks": ["Plane-wave PAW DFT on slabs in the DFT code, with no zero-point terms. A learned potential proposed the structures, r²SCAN+rVV10 converged them, and any other method is a single point on those. This sort of step hasn't been checked against measurements. Where 17 of our saddles' energies from the gas were set against experiments, mostly for small molecules on silicon and metals, r²SCAN+rVV10 was off by 0.38 eV on average (70% of their mean size), and too low in 16. On the same structures the error was 0.30 eV (55%) in rev-vdW-DF2, 0.28 eV (51%) in RPBE. RPBE has no dispersion term, so can put a state that dispersion binds, as it does a large adsorbed molecule, far too high. The methods' agreement is therefore also counted without it."], "members": [{"member": "Et", "note": "Its own record lists a doubt.", "r²SCAN+rVV10": -0.15, "HSE06-D3(BJ)": 0.3, "rev-vdW-DF2": -0.13, "RPBE": 0.45, "ωB97M-V": 0.55}, {"member": "Me", "note": "Its own record lists a doubt.", "r²SCAN+rVV10": 0.23, "HSE06-D3(BJ)": 0.49, "rev-vdW-DF2": 0.44, "RPBE": 0.89, "ωB97M-V": 0.63}], "agreement": {"margin": 0.03, "all methods but RPBE": {"on_each_member's_sign": {"agree": 1, "disagree": 1}, "on_each_pair's_order": {"agree": 1, "disagree": 0}}, "all methods": {"on_each_member's_sign": {"agree": 1, "disagree": 1}, "on_each_pair's_order": {"agree": 1, "disagree": 0}}, "HSE06-D3(BJ) against r²SCAN+rVV10": {"on_each_member's_sign": {"agree": 1, "disagree": 1}, "on_each_pair's_order": {"agree": 1, "disagree": 0}, "mean_difference": 0.355, "mean_absolute_difference_as_percent_of_the_mean_size": 186.8, "mean_absolute_difference_in_changes_between_members_as_percent_of_their_mean_size": 50.0}, "rev-vdW-DF2 against r²SCAN+rVV10": {"on_each_member's_sign": {"agree": 2, "disagree": 0}, "on_each_pair's_order": {"agree": 1, "disagree": 0}, "mean_difference": 0.115, "mean_absolute_difference_as_percent_of_the_mean_size": 60.5, "mean_absolute_difference_in_changes_between_members_as_percent_of_their_mean_size": 50.0}, "ωB97M-V against r²SCAN+rVV10": {"on_each_member's_sign": {"agree": 1, "disagree": 1}, "on_each_pair's_order": {"agree": 1, "disagree": 0}, "mean_difference": 0.55, "mean_absolute_difference_as_percent_of_the_mean_size": 289.5, "mean_absolute_difference_in_changes_between_members_as_percent_of_their_mean_size": 78.9}, "RPBE against r²SCAN+rVV10": {"on_each_member's_sign": {"agree": 1, "disagree": 1}, "on_each_pair's_order": {"agree": 1, "disagree": 0}, "mean_difference": 0.63, "mean_absolute_difference_as_percent_of_the_mean_size": 331.6, "mean_absolute_difference_in_changes_between_members_as_percent_of_their_mean_size": 15.8}}}, {"quantity": "the adsorption energy, in eV", "methods_and_checks": ["Plane-wave PAW DFT on slabs in the DFT code, with no zero-point terms. A learned potential proposed the structures, r²SCAN+rVV10 converged them, and any other method is a single point on those. This sort of step hasn't been checked against measurements. Where 17 of our saddles' energies from the gas were set against experiments, mostly for small molecules on silicon and metals, r²SCAN+rVV10 was off by 0.38 eV on average (70% of their mean size), and too low in 16. On the same structures the error was 0.30 eV (55%) in rev-vdW-DF2, 0.28 eV (51%) in RPBE. RPBE has no dispersion term, so can put a state that dispersion binds, as it does a large adsorbed molecule, far too high. The methods' agreement is therefore also counted without it."], "members": [{"member": "Et", "note": "Its own record lists a doubt. In its adsorbed state the surface is already a radical, so the gas has begun to react. The program warned of one of its states in RPBE.", "r²SCAN+rVV10": -1.51, "HSE06-D3(BJ)": -1.14, "rev-vdW-DF2": -0.94, "RPBE": -0.35, "ωB97M-V": -1.25}, {"member": "Me", "note": "Its own record lists a doubt. In its adsorbed state the surface is already a radical, so the gas has begun to react.", "r²SCAN+rVV10": -0.78, "HSE06-D3(BJ)": -0.33, "rev-vdW-DF2": -0.3, "RPBE": 0.33, "ωB97M-V": -0.45}], "agreement": {"margin": 0.03, "all methods but RPBE": {"on_each_member's_sign": {"agree": 2, "disagree": 0}, "on_each_pair's_order": {"agree": 1, "disagree": 0}}, "all methods": {"on_each_member's_sign": {"agree": 1, "disagree": 1}, "on_each_pair's_order": {"agree": 1, "disagree": 0}}, "HSE06-D3(BJ) against r²SCAN+rVV10": {"on_each_member's_sign": {"agree": 2, "disagree": 0}, "on_each_pair's_order": {"agree": 1, "disagree": 0}, "mean_difference": 0.41, "mean_absolute_difference_as_percent_of_the_mean_size": 35.8, "mean_absolute_difference_in_changes_between_members_as_percent_of_their_mean_size": 11.0}, "rev-vdW-DF2 against r²SCAN+rVV10": {"on_each_member's_sign": {"agree": 2, "disagree": 0}, "on_each_pair's_order": {"agree": 1, "disagree": 0}, "mean_difference": 0.525, "mean_absolute_difference_as_percent_of_the_mean_size": 45.9, "mean_absolute_difference_in_changes_between_members_as_percent_of_their_mean_size": 12.3}, "ωB97M-V against r²SCAN+rVV10": {"on_each_member's_sign": {"agree": 2, "disagree": 0}, "on_each_pair's_order": {"agree": 1, "disagree": 0}, "mean_difference": 0.295, "mean_absolute_difference_as_percent_of_the_mean_size": 25.8, "mean_absolute_difference_in_changes_between_members_as_percent_of_their_mean_size": 9.6}, "RPBE against r²SCAN+rVV10": {"on_each_member's_sign": {"agree": 1, "disagree": 1}, "on_each_pair's_order": {"agree": 1, "disagree": 0}, "mean_difference": 1.14, "mean_absolute_difference_as_percent_of_the_mean_size": 99.1, "mean_absolute_difference_in_changes_between_members_as_percent_of_their_mean_size": 6.8}}}, {"quantity": "the reaction energy, in eV", "methods_and_checks": ["Plane-wave PAW DFT on slabs in the DFT code, with no zero-point terms. A learned potential proposed the structures, r²SCAN+rVV10 converged them, and any other method is a single point on those. This sort of step hasn't been checked against measurements. Where 17 of our saddles' energies from the gas were set against experiments, mostly for small molecules on silicon and metals, r²SCAN+rVV10 was off by 0.38 eV on average (70% of their mean size), and too low in 16. On the same structures the error was 0.30 eV (55%) in rev-vdW-DF2, 0.28 eV (51%) in RPBE. RPBE has no dispersion term, so can put a state that dispersion binds, as it does a large adsorbed molecule, far too high. The methods' agreement is therefore also counted without it."], "members": [{"member": "Et", "note": "Its own record lists a doubt.", "r²SCAN+rVV10": -2.82, "HSE06-D3(BJ)": -2.72, "rev-vdW-DF2": -2.45, "RPBE": -1.55, "ωB97M-V": -3.03}, {"member": "Me", "note": "Its own record lists a doubt. In RPBE another of its products lies lower.", "r²SCAN+rVV10": -2.48, "HSE06-D3(BJ)": -2.3, "rev-vdW-DF2": -2.14, "RPBE": -1.19, "ωB97M-V": -2.65}], "agreement": {"margin": 0.03, "all methods but RPBE": {"on_each_member's_sign": {"agree": 2, "disagree": 0}, "on_each_pair's_order": {"agree": 1, "disagree": 0}}, "all methods": {"on_each_member's_sign": {"agree": 2, "disagree": 0}, "on_each_pair's_order": {"agree": 1, "disagree": 0}}, "HSE06-D3(BJ) against r²SCAN+rVV10": {"on_each_member's_sign": {"agree": 2, "disagree": 0}, "on_each_pair's_order": {"agree": 1, "disagree": 0}, "mean_difference": 0.14, "mean_absolute_difference_as_percent_of_the_mean_size": 5.3, "mean_absolute_difference_in_changes_between_members_as_percent_of_their_mean_size": 23.5}, "rev-vdW-DF2 against r²SCAN+rVV10": {"on_each_member's_sign": {"agree": 2, "disagree": 0}, "on_each_pair's_order": {"agree": 1, "disagree": 0}, "mean_difference": 0.355, "mean_absolute_difference_as_percent_of_the_mean_size": 13.4, "mean_absolute_difference_in_changes_between_members_as_percent_of_their_mean_size": 8.8}, "ωB97M-V against r²SCAN+rVV10": {"on_each_member's_sign": {"agree": 2, "disagree": 0}, "on_each_pair's_order": {"agree": 1, "disagree": 0}, "mean_difference": -0.19, "mean_absolute_difference_as_percent_of_the_mean_size": 7.2, "mean_absolute_difference_in_changes_between_members_as_percent_of_their_mean_size": 11.8}, "RPBE against r²SCAN+rVV10": {"on_each_member's_sign": {"agree": 2, "disagree": 0}, "on_each_pair's_order": {"agree": 1, "disagree": 0}, "mean_difference": 1.28, "mean_absolute_difference_as_percent_of_the_mean_size": 48.3, "mean_absolute_difference_in_changes_between_members_as_percent_of_their_mean_size": 5.9}}}]}